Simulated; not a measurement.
{"formula": "Mg6ZnMnO8", "space_group": "P4/mmm", "property": "refractive index and optical absorption", "method": {"name": "r²SCAN+U by independent particles, moved to HSE06's gap, without excitons, local fields, phonons or spin–orbit coupling", "program": "dft", "known_error": "We have no test on magnets, and in our tests on 54 other crystals with direct gaps over 1.2 eV, it missed the refractive index measured below the gap by 3% on average."}, "notes": ["In a magnet one shift for all transitions is crude, and those within an ion's own shell, which colour many such crystals, are missing.", "The onsets share the error of HSE06's gap. In our tests on eight chalcogenides of divalent manganese, HSE06 missed the measured gap by 0.3 eV on average, and was about 1 eV too narrow in the one oxide.", "The remaining notes are on the crystal's structure and ground state.", "In our tests on oxides of divalent Mn or Ni, the gap in r²SCAN with a U was mostly too narrow, by up to 1.8 eV.", "r²SCAN+U can choose the wrong magnetic order, or give one to a crystal that really has none."], "structure": {"cell": {"a": 4.256, "c": 8.495}, "sites": [["Mg", "1a", 0, 0, 0], ["Mg", "1b", 0, 0, 0.5], ["Mg", "4i", 0, 0.5, 0.247], ["Zn", "1c", 0.5, 0.5, 0], ["Mn", "1d", 0.5, 0.5, 0.5], ["O", "2e", 0, 0.5, 0.5], ["O", "2f", 0, 0.5, 0], ["O", "2g", 0, 0, 0.2499], ["O", "2h", 0.5, 0.5, 0.2441]], "relaxed_in": "r²SCAN+U (U = 1.7 eV on Mn)", "starting_structure": "a calculated one from the Materials Project"}, "values": {"refractive_index_at_long_wavelengths": 1.8, "electronic_permittivity": 3.24, "refractive_index_at_589_nm": 1.83, "birefringence_at_long_wavelengths": 0.001, "birefringence_at_589_nm": 0.002, "abbe_number": 44, "onset_of_direct_absorption_at_1_per_μm_eV": 4.46, "onset_above_band_gap_eV": 1.12, "onset_of_direct_absorption_at_10_per_μm_eV": 5.96, "direct_absorption_at_589_nm_per_μm": 0, "efficiency_of_an_ideal_solar_cell_0.5_μm_thick_by_direct_absorption_percent": 0.1}, "ground_state": {"method": "r²SCAN+U", "program": "dft", "energy_above_hull_meV_per_atom": 26, "magnetic_order": "antiferromagnetic"}, "notes_on_the_results": {"notes": ["Every transition is moved up by 0.85 eV, which makes the least direct gap 3.54 eV, as in HSE06. The band gap in HSE06 is 3.34 eV, and without phonons nothing is absorbed between the two. The calculated cell, of 32 atoms, is nearly 16 copies of a smaller one, whose bands it folds together, so the least direct gap here may be an indirect gap of that smaller cell.", "The transition across r²SCAN+U's least direct gap is forbidden or nearly so: its Kane energy 2|p|²/m is under 0.01 eV. The first transition at that point whose mean Kane energy is 1 eV or more lies 2.17 eV higher.", "Direct absorption that is under 1 per μm, but can still matter in a thick piece, begins at the least direct gap of 3.54 eV.", "Some polarisation reaches 1 per μm at 4.12 eV, and at 5.31 eV all of them do, a spread of 1.19 eV. By axis, it is first reached at 5.31 eV across c and 4.12 eV along c.", "Up to 11 eV, the mean ε₂, smoothed by 0.1 eV, has peaks of 0.43 at 5.5 eV, 2.6 at 6.9 eV and 2.7 at 8.8 eV."]}, "run_times": {"this_property": ["HSE06 single point with band energies (32 atoms, 32 k-points, bands at 1 k-point, spin-polarised): 66 s on 16 vCPUs (AMD EPYC).", "r²SCAN+U single point with independent-particle optics, 2 runs (32 atoms, 108 k-points, spin-polarised): 30 s (1 k-point for the optics, 55 empty bands) and 9.5 min (86 empty bands, k·p interpolation between the k-points) on 16 vCPUs (AMD EPYC).", "Together these used 3.0 vCPU-hours."]}}